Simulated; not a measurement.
{"formula": "Sr2VO(PO4)2", "space_group": "Cc", "property": "spontaneous polarisation and its reversal", "method": {"name": "r²SCAN+U (U = 1 eV on V), by the Berry phase along a path from a relaxed non-polar structure, at 0 K", "program": "The DFT code, with our own scripts for that structure, the path, the branch and the barrier", "known_error": "In our tests on 22 ferroelectric phases, the polarisation at 0 K was typically 28% from the one measured at finite temperature and usually too high, by half or more in all five with barriers under 5 meV per atom. At worst it was 6.6 times the measured one in SrBi₂Ta₂O₉ and 3.5 times in Sn₂P₂S₆, or 1.9 and 2.3 times other published values, which we took up only after seeing those misses. No measurement tests the barrier or the field."}, "notes": ["The polarisation is the change from the reference, a non-polar structure halfway to the reversed crystal, on the one branch that the Berry phase follows over 5 points of a path from there to the crystal, which are interpolated and not relaxed. It is the charge that this route carries, and one that moves other atoms, or turns whole molecules, can give another size or the opposite sign.", "The components add as vectors along the cell's oblique axes, and so aren't projections.", "The shifts of the crystal's sites run from the reference to the crystal, and are measured from the mean of the O atoms.", "The reference is the top of the path. Another route could be easier.", "References were sought only in the crystal's primitive cell. An antipolar order that needs a larger cell wasn't tried, and could lie far lower, even below the crystal.", "The remaining notes are on the crystal's structure and ground state.", "r²SCAN+U can choose the wrong magnetic order, or give one to a crystal that really has none.", "A U can give moments to a compound with one d electron that really has none, as it does the metal SrVO₃, and VO₂, whose ions really pair."], "caution": "Some of these results are doubtful; see the notes after them.", "values": {"spontaneous_polarisation_μC_per_cm2": 17.0, "switching_barrier_upper_bound_meV_per_atom": 5.8, "polar_well_depth_upper_bound_meV_per_atom": null, "ideal_switching_field_upper_bound_MV_per_cm": null, "its_components_along_the_axes_μC_per_cm2": {"a": -17.7, "c": -16.6}, "quanta_between_branches_μC_per_cm2": {"a": 35.0, "c": 32.0}, "shifts_along_the_polarisation_Å": {"Sr1": 0.02, "Sr2": 0.02, "V": 0.17, "P1": 0.0, "P2": 0.0, "O1": -0.02, "O2": 0.02, "O3": 0.02, "O4": 0.01, "O5": 0.01, "O6": 0.0, "O7": -0.01, "O8": -0.02, "O9": 0.0}, "reference_band_gap_eV": 0.85, "reference_energy_above_the_crystal_meV_per_atom": null, "reference_structure": {"space_group": "C2/c", "cell": {"a": 7.375, "b": 15.868, "c": 6.706, "beta": 121.48}, "sites": [["Sr", "4e", 0, 0.125, 0.25], ["Sr", "4e", 0, 0.5437, 0.25], ["V", "4c", 0.25, 0.25, 0], ["P", "4e", 0, 0.3364, 0.25], ["P", "4e", 0, 0.9225, 0.25], ["O", "4e", 0, 0.7135, 0.25], ["O", "8f", 0.109, 0.3928, 0.4668], ["O", "8f", 0.1252, 0.1362, 0.9688], ["O", "8f", 0.158, 0.2765, 0.2308], ["O", "8f", 0.1633, 0.0244, 0.735]]}}, "structure": {"cell": {"a": 7.361, "b": 15.831, "c": 6.732, "beta": 120.66}, "sites": [["Sr", "4a", 0, 0.042, 0], ["Sr", "4a", 0.0019, 0.3756, 0.4988], ["V", "4a", 0.2283, 0.2453, 0.2283], ["P", "4a", 0.0019, 0.1638, 0.5028], ["P", "4a", 0.0027, 0.4221, 0.0016], ["O", "4a", 0.0033, 0.2095, 0.0089], ["O", "4a", 0.1093, 0.1075, 0.7177], ["O", "4a", 0.1265, 0.3629, 0.217], ["O", "4a", 0.1607, 0.2227, 0.4806], ["O", "4a", 0.1652, 0.4765, 0.9871], ["O", "4a", 0.3389, 0.0251, 0.518], ["O", "4a", 0.3468, 0.275, 0.0242], ["O", "4a", 0.3824, 0.1365, 0.285], ["O", "4a", 0.3921, 0.3927, 0.7886]], "relaxed_in": "r²SCAN+U (U = 1 eV on V)", "starting_structure": "a calculated one from the Materials Project"}, "ground_state": {"method": "r²SCAN+U", "program": "dft", "energy_above_hull_meV_per_atom": 0, "magnetic_order": "ferromagnetic", "kind_of_order_is_decided_in_this_method": false}, "notes_on_the_results": {"notes": ["Relaxed with its symmetry held, the reference came out 5.8 meV per atom above the crystal. It is given with its own axes, origin and order of sites.", "The ideal field, which is too unsure to be given as a value, came out as 7.3 MV/cm, from the path's steepest slope of the energy against the polarisation, with the whole crystal turning over at once. Real crystals switch at far lower fields, by moving the walls between domains, if they don't break down first.", "The path has a gap at every point that was calculated.", "With a U this crystal's electrons have several states, which weren't searched again in the reference. That could therefore lie lower, so its energy, the well's depth and the field aren't given as values. Where a reference slides back into the crystal, it is relaxed again from a symmetric filling of the orbitals, which can leave it tens of meV per atom too high.", "The remaining notes are on the crystal's structure and ground state.", "The magnetic order is undecided, since the lowest states are too close to rank with confidence.", "The gap depends on the order: in r²SCAN+U and on the same k-points, another state, with opposed spins and no net moment, has a gap that is 0.11 eV wider."]}, "run_times": {"this_property": ["r²SCAN+U relaxation, 2 runs (28 atoms, spin-polarised): 34 s (63 k-points, 2 steps) and 35 s (36 k-points, 6 steps) on 16 vCPUs (Intel Xeon).", "r²SCAN+U single point (28 atoms, 120 k-points, spin-polarised): 57 s on 16 vCPUs (Intel Xeon).", "r²SCAN+U single point with band energies, 2 runs (28 atoms, 120 k-points, spin-polarised): 46 s (bands at 32 k-points) and 63 s (bands at 126 k-points) on 16 vCPUs (Intel Xeon).", "r²SCAN+U single point with Berry-phase polarisation, 5 runs (28 atoms, 4×4×4 k-mesh, spin-polarised): 23 to 43 s each on 16 vCPUs (Intel Xeon), summing to 2.3 min.", "Together these used 1.7 vCPU-hours."]}}